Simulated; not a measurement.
{"formula": "C22H20N2O8", "space_group": "P-1", "property": "relaxed structure and formation energy", "method": {"name": "r²SCAN+rVV10", "program": "dft", "known_error": "On molecular and organic crystals with hydrogen in our tests, none with a Hubbard U, it put 14 formation energies 0.1 eV per atom below their measured enthalpies, and made volumes 5% too small, on average. Its competing phases and elements may have used any of our builds. Put on one zero, their energies agreed within 0.13 meV per atom in nine of ten, but about one magnetic run in fifty ended in another state."}, "notes": ["The hull is built from a list of measured and predicted phases of these elements, in the same method. Most of those were relaxed by a learned potential and then loosely by DFT, which in a few left the potential's cell as it was.", "The formation energy leaves out zero-point energy, which matters with so much hydrogen, and in our tests those of compounds rich in N–H bonds lay 0.06 to 0.19 eV per atom below their measured enthalpies.", "The cohesive energy is relative to free atoms, and not to free molecules.", "An organic compound can lie far above the hull and still keep, since its bonds change only over high barriers.", "The groups are judged by their atoms' distances, and leave out bonds to metals.", "A label such as C1 counts that element's sites, in the structure's order.", "The formation energy is relative to graphite, H₂ molecules, O₂ molecules and N₂ molecules.", "Our list of phases has no other structure of this formula, so none was compared.", "In a crystal of molecules, the gap in r²SCAN+rVV10 was typically 35 to 45% narrower than by G₀W₀ in our tests."], "structure": {"cell": {"a": 6.139, "b": 7.41, "c": 11.123, "alpha": 90.72, "beta": 82.15, "gamma": 70.05}, "sites": [["C", "2i", 0.0077, 0.333, 0.1711], ["C", "2i", 0.0191, 0.1506, 0.8736], ["C", "2i", 0.0724, 0.7414, 0.2206], ["C", "2i", 0.0741, 0.7227, 0.713], ["C", "2i", 0.0697, 0.2453, 0.6684], ["C", "2i", 0.2258, 0.5377, 0.8421], ["C", "2i", 0.2519, 0.0286, 0.8572], ["C", "2i", 0.3017, 0.121, 0.6509], ["C", "2i", 0.3122, 0.5876, 0.7195], ["C", "2i", 0.392, 0.0125, 0.746], ["C", "2i", 0.457, 0.1025, 0.5308], ["H", "2i", 0.0003, 0.3326, 0.5953], ["H", "2i", 0.0915, 0.8354, 0.0396], ["H", "2i", 0.2292, 0.3566, 0.0323], ["H", "2i", 0.2529, 0.6448, 0.2069], ["H", "2i", 0.2218, 0.8477, 0.5288], ["H", "2i", 0.2335, 0.9467, 0.3951], ["H", "2i", 0.3277, 0.9473, 0.9308], ["H", "2i", 0.3658, 0.2057, 0.4692], ["H", "2i", 0.3885, 0.711, 0.4066], ["H", "2i", 0.4275, 0.0844, 0.2656], ["O", "2i", 0.0128, 0.1684, 0.3663], ["O", "2i", 0.2161, 0.284, 0.1098], ["O", "2i", 0.3197, 0.4303, 0.9188], ["O", "2i", 0.4979, 0.5344, 0.648], ["N", "2i", 0.3336, 0.8483, 0.4489]], "relaxed_in": "r²SCAN+rVV10", "before_relaxation": {"source": "a measured one from the Crystallography Open Database", "space_group": "P-1", "cell": {"a": 6.382, "b": 7.393, "c": 11.503, "alpha": 86.77, "beta": 80.55, "gamma": 68.42}, "sites": [["C", "2i", 0.0032, 0.3384, 0.1712], ["C", "2i", 0.0216, 0.1456, 0.8601], ["C", "2i", 0.0646, 0.7456, 0.2341], ["C", "2i", 0.0712, 0.7149, 0.7107], ["C", "2i", 0.0758, 0.2413, 0.6581], ["C", "2i", 0.2252, 0.5313, 0.839], ["C", "2i", 0.2471, 0.0227, 0.8482], ["C", "2i", 0.3025, 0.1167, 0.6451], ["C", "2i", 0.3038, 0.5779, 0.7176], ["C", "2i", 0.3872, 0.0066, 0.7408], ["C", "2i", 0.4563, 0.102, 0.5284], ["H", "2i", 0.0179, 0.316, 0.5948], ["H", "2i", 0.0727, 0.8449, 0.0679], ["H", "2i", 0.1931, 0.3505, 0.0475], ["H", "2i", 0.2169, 0.6632, 0.2257], ["H", "2i", 0.2552, 0.8526, 0.522], ["H", "2i", 0.2611, 0.941, 0.406], ["H", "2i", 0.3049, 0.9506, 0.9124], ["H", "2i", 0.3719, 0.1978, 0.4742], ["H", "2i", 0.3896, 0.735, 0.4196], ["H", "2i", 0.4615, 0.0781, 0.2675], ["O", "2i", 0.0159, 0.1751, 0.3688], ["O", "2i", 0.2001, 0.2858, 0.108], ["O", "2i", 0.3252, 0.421, 0.916], ["O", "2i", 0.4829, 0.525, 0.6467], ["N", "2i", 0.342, 0.852, 0.4529]]}}, "values": {"formation_energy_eV_per_atom": -0.295, "energy_above_hull_meV_per_atom": 243, "cohesive_energy_eV_per_atom": 5.08, "band_gap_eV": 3.07, "gap_is_direct": false, "least_direct_gap_eV": 3.11, "density_g_per_cm3": 1.56, "volume_Å3_per_atom": 9.04, "magnetic_order": "none", "covalent_groups_of_non_metals_per_formula_unit": {"C4HO4": 2, "C14H18N2": 1}, "dimensions_of_bonding": 0, "is_polar": false, "nearest_neighbours_Å": {"H–O": 1.03, "H–N": 1.04, "C–H": 1.08, "C–O": 1.23, "C–C": 1.39}, "neighbours": {"C1, C4, C6 and C9": "1 O at 1.23 to 1.29 Å and 2 C at 1.44 to 1.49 Å", "C2, C3, C5, C7 and C10": "1 H at 1.08 to 1.09 Å and 2 C at 1.39 to 1.40 Å (C–C–C 120°)", "C8": "3 C (1 at 1.39, 1 at 1.40 and 1 at 1.51 Å)", "C11": "1 H at 1.09 Å, 1 N at 1.49 Å and 2 C at 1.51 and 1.54 Å", "H1, H2, H4, H7, H8 and H10": "1 C at 1.08 to 1.09 Å", "H3": "1 O at 1.03 Å, facing 1 O at 1.49 Å (O–H···O 164°)", "H5, H6 and H9": "1 N at 1.04 to 1.05 Å, facing 1 O at 1.76 to 1.80 Å (N–H···O 155 to 172°)", "O1, O3 and O4": "1 C at 1.23 to 1.25 Å", "O2": "1 H at 1.03 Å and 1 C at 1.29 Å", "N": "3 H (2 at 1.04 and 1 at 1.05 Å) and 1 C at 1.49 Å"}, "lowest_mixture_of_other_formulas": [{"formula": "C", "share_of_atoms": 0.413}, {"formula": "H2O", "space_group": "R-3", "share_of_atoms": 0.288, "formation_energy_eV_per_atom": -1.067, "structure_is_from": "the Materials Project"}, {"formula": "(NH4)2CO3·H2O", "space_group": "Pnma", "share_of_atoms": 0.164, "formation_energy_eV_per_atom": -0.855, "structure_is_from": "OQMD"}, {"formula": "NH3·H2O", "space_group": "Pbca", "share_of_atoms": 0.135, "formation_energy_eV_per_atom": -0.675}], "energy_above_that_mixture_meV_per_atom": 243}, "measured": ["Measured at an unlisted temperature: a = 6.382 Å, b = 7.393 Å, c = 11.503 Å, α = 86.77°, β = 80.55° and γ = 68.42° (Ramasubramanian et al., Acta Crystallographica E, 2007; COD 2213781). The relaxed volume is 5.5% smaller. In the measured cell, the relaxed fractional coordinates put every atom but H within 0.16 Å of its measured place, and every H within 0.33 Å. A measured place of H is often rough, above all where it was found with X-rays, which hardly see H and put it too near the atom that it is bonded to."], "notes_on_the_results": {"notes": ["DFT reaches this structure both by itself and after a learned potential has taken the relaxation's first steps. No distortion of lower symmetry was looked for, except any that an order of spins or orbitals brings, so the crystal may be unstable against one.", "Its volume ends 6% smaller than in the measured structure from which it began. The calculation leaves out thermal and zero-point expansion.", "The strongest bonds, judged by their lengths, form separate C₁₄H₁₈N₂ and C₄HO₄ groups, and the shortest contact between those is H–O at 1.49 Å. That joins two of one kind of part, and not parts of different kinds. Between atoms other than H it is O–O at 2.50 Å.", "No moments survive from a start with parallel spins.", "The band gap is indirect, from the zone-boundary point k = (0, 0.5, 0) to the zone-boundary point k = (0.5, 0.5, 0.5). The least direct gap lies at the zone-boundary point k = (0.5, 0.5, 0.5). Here k is in the reciprocal axes of the conventional cell."]}, "run_times": {"relaxation_and_ground_state": ["The learned potential PET-MAD, first guess at the structure, which DFT may not use (52 atoms): 36 s on 4 vCPUs (AMD EPYC).", "r²SCAN+rVV10 single point, 2 runs (52 atoms, 24 k-points, spin-polarised): 10 to 15 s each on 16 vCPUs (AMD EPYC).", "r²SCAN+rVV10 relaxation, 5 runs (52 atoms): from 11 s (24 k-points, 2 steps) to 30 s (24 k-points, 15 steps) on 16 vCPUs (AMD EPYC), summing to 1.8 min.", "r²SCAN+rVV10 single point with band energies, 3 runs (52 atoms, 24 k-points): from 11 s (bands at 15 k-points) to 31 s (bands at 88 k-points) on 16 vCPUs (AMD EPYC), summing to 56 s.", "Together these used 52 vCPU-minutes."]}}